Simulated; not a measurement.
{"formula": "Mg4Zn3", "space_group": "R-3", "property": "plasma frequency and Fermi velocity", "method": {"name": "r²SCAN", "program": "The DFT code and BoltzTraP2 26.3.1", "known_error": "In our tests on 28 metals, its plasma frequencies missed the measured ones by 13% in the median and were mostly too high, most of all in the magnets Fe and FeSn, at 1.7 and 2.6 times the measured."}, "notes": ["BoltzTraP2 interpolated the bands from 10178 irreducible k-points. The sums over the Fermi surface are at 300 K, without spin–orbit coupling. The plasma frequency is Drude's, unscreened. All electrons are taken to have one mean free path λ, which isn't calculated. Correlations that make electrons heavier are left out."], "caution": "The crystal's structure or ground state is in some doubt; see the notes after the results.", "structure": {"cell": {"a": 12.328, "c": 5.76}, "sites": [["Mg", "3a", 0, 0, 0], ["Mg", "3b", 0, 0, 0.5], ["Mg", "18f", 0.0511, 0.2492, 0.1796], ["Zn", "18f", 0.0499, 0.2325, 0.687]], "relaxed_in": "r²SCAN", "starting_structure": "a calculated one from the Alexandria database"}, "values": {"plasma_frequency_eV": 7.0, "rms_fermi_velocity_1e5_m_per_s": 10.8, "resistivity_times_mean_free_path_1e-16_ohm_m2": 11.3, "lowest_plasma_frequency_eV": 6.94, "highest_plasma_frequency_eV": 7.13, "resistivity_times_mean_free_path_along_best_axis_1e-16_ohm_m2": 10.9, "resistivity_times_mean_free_path_along_worst_axis_1e-16_ohm_m2": 11.5}, "ground_state": {"method": "r²SCAN", "program": "dft", "energy_above_hull_meV_per_atom": 54, "magnetic_order": "none"}, "notes_on_the_results": {"notes": ["The plasma frequency is 6.94 eV in the ab plane and 7.13 along c, with a root mean square of 7.00. On their own k-mesh, these sums have 0.29 states per eV and atom at the Fermi level.", "The resistivity times λ is 11.5 × 10⁻¹⁶ Ω m² in the ab plane and 10.9 along c, with a harmonic mean of 11.3.", "The remaining notes are on the crystal's structure and ground state.", "Another structure of this formula, one from Alexandria in space group P6/mmm, lies 21 meV per atom below the crystal."]}, "run_times": {"this_property": ["r²SCAN single point with band energies, 16 runs (14 atoms, 175 k-points): from 12 s (bands at 320 k-points) to 2.0 min (bands at 2,036 k-points) on 16 vCPUs, summing to 9.7 min.", "BoltzTraP2, band interpolation and Boltzmann transport, 4 runs (14 atoms, 8 bands): from 13 s (62 irreducible k-points) to 19 s (175 irreducible k-points) on 4 vCPUs (AMD EPYC), summing to 63 s.", "BoltzTraP2, band interpolation and Boltzmann transport, 2 runs (14 atoms, 8 bands): 43 s (3,442 irreducible k-points) and 5.5 min (10,178 irreducible k-points) on 32 vCPUs (Intel Xeon).", "Together these used 6.0 vCPU-hours."]}}